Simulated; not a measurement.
{"formula": "NiPd3O6", "space_group": "Cmmm", "property": "orbital make-up of the electronic states", "method": {"name": "r²SCAN+U (U = 2.4 eV on Ni), with Löwdin's projections of the states", "program": "our DFT code", "known_error": "In our tests on eleven compounds of Cr to Ni, VASP's U, which acts on other orbitals than our DFT code's, gave the d states 1 to 9 points more of the valence edge, in one made the lowest empty state another band's, and moved the d states' centre up by up to 0.4 eV and the anion's p down by up to 0.6 in the five where those were compared, while another choice of orbitals often changes a share by 10 to 60% of itself."}, "notes": ["Our DFT code projects the states on free atoms' orbitals, made orthogonal by Löwdin's method, and our own script averages over energy, so counts and shares are approximate.", "A shell's centre is the mean energy of the middle 80% of its filled states, over all its element's atoms, and its marks are the means around their 10% and 90% points. Its count includes its share of the bonds, so a formally empty shell has one too.", "What a shell has below the lowest energy that is counted, as in the 2s bands of N, O and F, is left out, so its count can be short.", "Energies are from the valence-band top, and states are counted down to −12 eV. A shell may have gaps between its marks, so its centre is a mean and needn't be a level. Weight in a distant band can pull a mark far out, and the centre too.", "The U lowers the filled states of the shell that it acts on and raises the empty ones, so these figures depend on its size.", "The shares of the highest filled and the lowest empty state are means over any states that are degenerate with them. Those within 0.3 eV can differ, since a flatter band nearby can outweigh that state.", "The rest of the states lies in shells that aren't named, such as most elements' outer s, or in no orbital, as between the atoms. Most metals' empty p shells aren't projected on, so their neighbours' counts and shares take in part of that weight.", "The remaining notes are on the crystal's structure and ground state.", "In our tests on oxides of divalent Mn or Ni, the gap in r²SCAN with a U was mostly too narrow, by up to 1.8 eV.", "r²SCAN+U can choose the wrong magnetic order, or give one to a crystal that really has none."], "caution": "The crystal's structure or ground state is in some doubt; see the notes after the results.", "values": {"filled_shells": {"Ni 3d": {"electrons_per_atom": 8.2, "centre_eV": -3.77, "lower_mark_eV": -6.0, "upper_mark_eV": -2.1}, "Pd 4d": {"electrons_per_atom": 8.1, "centre_eV": -3.84, "lower_mark_eV": -7.2, "upper_mark_eV": -1.3}, "O 2p": {"electrons_per_atom": 4.9, "centre_eV": -4.3, "lower_mark_eV": -7.3, "upper_mark_eV": -1.4}}, "shares_within_0.3_eV_of_the_valence_band_top_percent": {"Pd 4d": 70, "O 2p": 21, "Ni 3d": 1, "the rest": 8}, "shares_within_0.3_eV_of_the_conduction_band_bottom_percent": {"Pd 4d": 49, "O 2p": 38, "Ni 3d": 1, "the rest": 12}, "shares_of_the_highest_filled_state_percent": {"Pd 4d": 75, "O 2p": 17, "the rest": 8}, "shares_of_the_lowest_empty_state_percent": {"Pd 4d": 51, "O 2p": 35, "the rest": 14}}, "structure": {"cell": {"a": 7.149, "b": 9.861, "c": 3.096}, "sites": [["Ni", "2a", 0, 0, 0], ["Pd", "2b", 0.5, 0, 0], ["Pd", "4f", 0.25, 0.25, 0.5], ["O", "4j", 0, 0.1474, 0.5], ["O", "8p", 0.2079, 0.3735, 0]], "relaxed_in": "r²SCAN+U (U = 2.4 eV on Ni)", "starting_structure": "a calculated one from the Alexandria database"}, "ground_state": {"method": "r²SCAN+U", "program": "our DFT code", "energy_above_hull_meV_per_atom": 0, "magnetic_order": "antiferromagnetic"}, "notes_on_the_results": {"notes": ["The remaining notes are on the crystal's structure and ground state.", "The electrons with a U may settle in several states, and this is the lowest that a search found in this cell."]}, "run_times": {"this_property": ["Our DFT code, r²SCAN+U single point with density of states (20 atoms, 6×6×6 k-mesh, 12×12×12 k-mesh for the density of states, spin-polarised): 55 s on 16 vCPUs (AMD EPYC)."]}}